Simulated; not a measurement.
{"formula": "TiV2Au", "space_group": "Ama2", "property": "relaxed structure and formation energy", "method": {"name": "r²SCAN", "program": "our DFT code", "known_error": "On magnetic metals in our tests, it missed measured formation enthalpies by 0.08 eV per atom and volumes by 2% on average. Its competing phases and elements may have used any of our builds. Put on one zero, their energies agreed within 0.13 meV per atom in nine of ten, but about one magnetic run in fifty ended in another state."}, "notes": ["A learned potential took the relaxation's first steps, and DFT finished it. No distortion of lower symmetry was looked for, except any that an order of spins or orbitals brings, so the crystal may be unstable against one.", "The values with spin–orbit coupling rest on a further run, with no atom moved and the spins started along c. All the others leave it out. In our tests on six compounds, our DFT code and VASP differed by 0.01 eV per atom on average in the coupling's effect on the formation energy.", "The hull is built from a list of measured and predicted phases of these elements, in the same method. Most of those were relaxed by a learned potential and then loosely by DFT, which in a few left the potential's cell as it was.", "In our tests the cohesive energies of 22 transition metals missed by 0.4 eV per atom on average, and a compound carries its elements' errors in proportion.", "The states at the Fermi level are averaged over about 0.1 eV.", "A label such as V1 counts that element's sites, in the structure's order.", "The formation energy is relative to ω-Ti (lower in r²SCAN than its usual form), bcc V and fcc Au.", "Our list of phases has no other structure of this formula, so none was compared.", "r²SCAN can give a metal moments that are too large, or that the real one lacks, and can choose the wrong order."], "caution": "Some of these results are doubtful; see the notes after them.", "values": {"formation_energy_eV_per_atom": -0.225, "energy_above_hull_meV_per_atom": 14, "cohesive_energy_eV_per_atom": 4.59, "band_gap_eV": 0.0, "states_at_fermi_level_per_eV_per_atom": 0.84, "unenhanced_sommerfeld_coefficient_mJ_per_K2_per_mol_of_atoms": 1.97, "density_g_per_cm3": 9.47, "volume_Å3_per_atom": 15.2, "magnetic_order": "antiferromagnetic", "kind_of_order_is_decided_in_this_method": false, "net_moment_μB_per_formula_unit": 0.0, "formation_energy_with_spin_orbit_eV_per_atom": -0.261, "band_gap_with_spin_orbit_eV": 0.0, "states_at_fermi_level_with_spin_orbit_per_eV_per_atom": 0.84, "dimensions_of_bonding": 3, "is_polar": true, "nearest_neighbours_Å": {"Ti–V": 2.47, "V–V": 2.47, "Ti–Au": 2.75}, "neighbours": {"Ti": "8 V (2 at 2.47 to 2.50 and 6 at 2.99 to 3.11 Å), 4 Au (3 at 2.75 and 1 at 2.78 Å) and 2 Ti at 3.07 Å", "V1": "6 V (2 at 2.47, 2 at 2.94 and 2 at 3.12 Å), 4 Au (2 at 2.76 and 2 at 2.79 Å) and 4 Ti (2 at 2.99 and 2 at 3.11 Å)", "V2": "4 Ti (1 at 2.47, 1 at 2.50 and 2 at 3.02 Å), 4 Au (1 at 2.77, 1 at 2.78 and 2 at 2.79 Å) and 6 V (2 at 2.94, 2 at 2.97 and 2 at 3.12 Å)", "Au": "4 Ti (3 at 2.75 and 1 at 2.78 Å) and 8 V at 2.76 to 2.79 Å [icosahedron]"}, "lowest_mixture_of_other_formulas": [{"formula": "TiAu", "space_group": "Pmma", "share_of_atoms": 0.5, "formation_energy_eV_per_atom": -0.478, "structure_is_from": "the Materials Project"}, {"formula": "V", "share_of_atoms": 0.5}], "energy_above_that_mixture_meV_per_atom": 14}, "structure": {"cell": {"a": 4.937, "b": 7.052, "c": 6.985}, "sites": [["Ti", "4b", 0.25, 0.1297, 0], ["V", "4a", 0, 0, 0.3873], ["V", "4b", 0.25, 0.3827, 0.2502], ["Au", "4b", 0.25, 0.256, 0.6278]], "relaxed_in": "r²SCAN", "before_relaxation": {"source": "a calculated one from the Open Quantum Materials Database", "space_group": "Ama2", "cell": {"a": 4.9, "b": 7.035, "c": 6.914}, "sites": [["Ti", "4b", 0.25, 0.1293, 0], ["V", "4a", 0, 0, 0.3924], ["V", "4b", 0.25, 0.3844, 0.2453], ["Au", "4b", 0.25, 0.2601, 0.6293]]}}, "notes_on_the_results": {"notes": ["The magnetic order is undecided, since the lowest states are too close to rank with confidence."]}, "run_times": {"relaxation_and_ground_state": ["The learned potential PET-OMat, first guess at the structure, which DFT may not use (8 atoms): 13 s on 4 vCPUs (AMD EPYC).", "Our DFT code, r²SCAN single point (8 atoms, 96 k-points, spin-polarised): 3.6 min on 4 vCPUs (AMD EPYC).", "Our DFT code, r²SCAN relaxation, 4 runs (spin-polarised): from 27 s (8 atoms, 320 k-points, 6 steps) to 54 s (8 atoms, 320 k-points, 5 steps) on 16 vCPUs (AMD EPYC), summing to 2.5 min.", "Our DFT code, r²SCAN single point, 4 runs (8 atoms, light settings): from 17 s (360 k-points) to 31 s (384 k-points, spin-polarised) on 4 vCPUs (AMD EPYC), summing to 1.8 min.", "Our DFT code, r²SCAN single point, 11 runs (spin-polarised): from 15 s (8 atoms, 360 k-points, light settings) to 61 s (8 atoms, 700 k-points) on 16 vCPUs (AMD EPYC), summing to 5.7 min.", "Our DFT code, r²SCAN single point with band energies (8 atoms, 700 k-points, bands at 896 k-points, spin-polarised): 71 s on 16 vCPUs (AMD EPYC).", "Our DFT code, r²SCAN single point with density of states (8 atoms, 196 k-points, 1,568-point k-mesh for the density of states, spin-polarised): 41 s on 16 vCPUs (AMD EPYC).", "Our DFT code, r²SCAN+SOC single point with density of states (8 atoms, 196 k-points, 1,568-point k-mesh for the density of states): 90 s on 16 vCPUs (AMD EPYC).", "Together these used 3.4 vCPU-hours."]}}